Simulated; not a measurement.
{"formula": "KNbO(P2O7)", "space_group": "P2_1/c", "property": "orbital make-up of the electronic states", "method": {"name": "r²SCAN, with Löwdin's projections of the states", "program": "our DFT code", "known_error": "In our tests on 61 crystals, our DFT code and VASP agreed within 0.05 eV on a centre and 1 point on a share nine times in ten, but another choice of orbitals often changes a share by 10 to 60% of itself, and typically moves a centre by 0.1 eV, or by 0.3 for an early metal's d and 0.7 for a metal's p."}, "notes": ["Our DFT code projects the states on free atoms' orbitals, made orthogonal by Löwdin's method, and our own script averages over energy, so counts and shares are approximate.", "A shell's centre is the mean energy of the middle 80% of its filled states, over all its element's atoms, and its marks are the means around their 10% and 90% points. Its count includes its share of the bonds, so a formally empty shell has one too.", "What a shell has below the lowest energy that is counted, as in the 2s bands of N, O and F, is left out, so its count can be short.", "Energies are from the valence-band top, and states are counted down to −12 eV, or −17 for K 3p. A shell may have gaps between its marks, so its centre is a mean and needn't be a level. Weight in a distant band can pull a mark far out, and the centre too.", "The shares of the highest filled and the lowest empty state are means over any states that are degenerate with them. Those within 0.3 eV can differ, since a flatter band nearby can outweigh that state.", "The rest of the states lies in shells that aren't named, such as most elements' outer s, or in no orbital, as between the atoms. Most metals' empty p shells aren't projected on, so their neighbours' counts and shares take in part of that weight.", "The remaining notes are on the crystal's structure and ground state.", "A real form can lie above another if it is made at high pressure or temperature. DFT can also misrank two forms, as r²SCAN puts rutile above anatase, and hcp Co above bcc.", "In a wide-gap oxide of Ti, V, Nb, Ta, Mo or W, the gap in r²SCAN is typically 0 to 15% below the measured edge of absorption, by our tests."], "caution": "The crystal's structure or ground state is in some doubt; see the notes after the results.", "values": {"filled_shells": {"K 3p": {"electrons_per_atom": 6.0, "centre_eV": -10.44, "lower_mark_eV": -10.5, "upper_mark_eV": -10.4}, "Nb 4d": {"electrons_per_atom": 2.6, "centre_eV": -3.35, "lower_mark_eV": -6.8, "upper_mark_eV": -1.1}, "P 3p": {"electrons_per_atom": 1.1, "centre_eV": -5.03, "lower_mark_eV": -8.5, "upper_mark_eV": -1.7}, "O 2p": {"electrons_per_atom": 5.0, "centre_eV": -2.44, "lower_mark_eV": -6.3, "upper_mark_eV": -0.3}}, "shares_within_0.3_eV_of_the_valence_band_top_percent": {"O 2p": 97, "Nb 4d": 1, "P 3p": 1, "the rest": 2}, "shares_within_0.3_eV_of_the_conduction_band_bottom_percent": {"Nb 4d": 76, "O 2p": 15, "P 3p": 4, "the rest": 5}, "shares_of_the_highest_filled_state_percent": {"O 2p": 98, "the rest": 1}, "shares_of_the_lowest_empty_state_percent": {"Nb 4d": 78, "O 2p": 12, "P 3p": 5, "the rest": 5}}, "structure": {"cell": {"a": 5.174, "b": 11.831, "c": 12.78, "beta": 113.04}, "sites": [["K", "4e", 0.1742, 0.1351, 0.4447], ["Nb", "4e", 0.4124, 0.1229, 0.1701], ["P", "4e", 0.1086, 0.6898, 0.8506], ["P", "4e", 0.1131, 0.0626, 0.8637], ["O", "4e", 0.0611, 0.1724, 0.7848], ["O", "4e", 0.0636, 0.2186, 0.1203], ["O", "4e", 0.1344, 0.5835, 0.9145], ["O", "4e", 0.177, 0.517, 0.6543], ["O", "4e", 0.2622, 0.5239, 0.3179], ["O", "4e", 0.2805, 0.1046, 0.9806], ["O", "4e", 0.3903, 0.7411, 0.8622], ["O", "4e", 0.4833, 0.6443, 0.186]], "relaxed_in": "r²SCAN", "starting_structure": "a measured one from the Crystallography Open Database"}, "ground_state": {"method": "r²SCAN", "program": "our DFT code", "energy_above_hull_meV_per_atom": 8, "magnetic_order": "none"}, "notes_on_the_results": {"notes": ["The highest energy at which K 3p holds most of the states is −10.35 eV, and the next band begins 0.50 eV above that.", "The remaining notes are on the crystal's structure and ground state.", "The crystal lies 8 meV per atom above another structure of this formula, one from OQMD in space group C2/m."]}, "run_times": {"this_property": ["Our DFT code, r²SCAN single point with density of states (48 atoms, 45 k-points, 275-point k-mesh for the density of states): 1.8 min on 16 vCPUs (AMD EPYC)."]}}